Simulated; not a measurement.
{"formula": "CaMnF5", "space_group": "P2_1/c", "property": "band gap", "method": {"name": "HSE06, without phonons or spin–orbit coupling", "program": "dft", "known_error": "In our tests on 44 magnetic insulators of 3d metals, HSE06 missed the measured gap, mostly an edge of absorption, by 0.7 eV on average, and was usually too wide."}, "notes": ["Excitations within a partly filled d shell can absorb light far below this gap.", "Coordinates of k are in the reciprocal axes of the conventional cell.", "The remaining notes are on the crystal's structure and ground state.", "r²SCAN+U can choose the wrong magnetic order, or give one to a crystal that really has none."], "structure": {"cell": {"a": 5.425, "b": 9.94, "c": 7.934, "beta": 111.22}, "sites": [["Ca", "4e", 0.0292, 0.0196, 0.255], ["Mn", "4e", 0.3804, 0.2468, 0.5981], ["F", "4e", 0.1, 0.1205, 0.5562], ["F", "4e", 0.1361, 0.1123, 0.0034], ["F", "4e", 0.324, 0.1949, 0.3333], ["F", "4e", 0.3429, 0.6358, 0.364], ["F", "4e", 0.3874, 0.6085, 0.8075]], "relaxed_in": "r²SCAN+U (U = 1.7 eV on Mn)", "starting_structure": "a calculated one from the Alexandria database"}, "values": {"band_gap_eV": 3.96, "gap_type": "direct", "valence_top_at": "zone-boundary point k = (0.5, 0, −0.5)", "conduction_bottom_at": "zone-boundary point k = (0.5, 0, −0.5)", "least_direct_gap_eV": 3.96, "sizes_of_the_largest_moments_within_atomic_spheres_μB": {"Mn": 3.26}}, "ground_state": {"method": "r²SCAN+U", "program": "dft", "energy_above_hull_meV_per_atom": 0, "band_gap_eV": 2.11, "magnetic_order": "antiferromagnetic"}, "notes_on_the_results": {"notes": ["The conduction bands are as low at the zone-boundary point k = (0.5, 0, 0), to within 0.01 eV."]}, "run_times": {"this_property": ["HSE06 single point with band energies (28 atoms, 24 k-points, bands at 7 k-points, spin-polarised): 84 s on 16 vCPUs (Intel Xeon)."]}}